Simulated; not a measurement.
{"formula": "Sr4MnSn3O12", "space_group": "Im-3m", "property": "Bader charges", "method": {"name": "r²SCAN+U (U = 1.7 eV on Mn), with Bader's analysis of the density", "program": "our DFT code", "known_error": "In our tests on over 100 crystals, our DFT code's and VASP's mean charges of an element differed by 0.01 e in the median, and by about 0.3 e at most, in perchlorates, where our DFT code's match a calculation with all the electrons."}, "notes": ["Sites are numbered by element in the order of the structure's list, and are given only where an element's atoms differ by 0.05 e or more.", "A Bader charge is not an oxidation state: in a salt it's usually smaller, and in an alloy it also counts how the atoms share the space.", "Our own script averages the atoms' charges, and gives any maximum of the density on a bond between two like atoms of a non-metal or metalloid to those atoms.", "The values leave out spin–orbit coupling.", "The remaining notes are on the crystal's structure and ground state.", "In our tests on oxides, the gap in r²SCAN with a U missed measured ones by 0.5 eV on average, and was about as often too wide as too narrow.", "r²SCAN+U can choose the wrong magnetic order, or give one to a crystal that really has none."], "caution": "The crystal's structure or ground state is in some doubt; see the notes after the results.", "structure": {"cell": {"a": 7.995}, "sites": [["Sr", "8c", 0.25, 0.25, 0.25], ["Mn", "2a", 0, 0, 0], ["Sn", "6b", 0, 0.5, 0.5], ["O", "12d", 0.25, 0, 0.5], ["O", "12e", 0.2412, 0, 0]], "relaxed_in": "r²SCAN+U (U = 1.7 eV on Mn)", "starting_structure": "a calculated one from the Alexandria database"}, "values": {"mean_charges_e": {"Sr": 1.64, "Mn": 2.05, "Sn": 2.63, "O": -1.37}, "charges_of_unlike_sites_e": {"O1": -1.41, "O2": -1.34}, "mean_basin_volumes_Å3": {"Sr": 16.2, "Mn": 6.7, "Sn": 9.0, "O": 13.1}}, "ground_state": {"method": "r²SCAN+U", "program": "our DFT code", "energy_above_hull_meV_per_atom": 48, "magnetic_order": "antiferromagnetic", "kind_of_order_is_decided_in_this_method": false}, "notes_on_the_results": {"notes": ["The remaining notes are on the crystal's structure and ground state.", "The magnetic order is undecided, since the lowest states are too close to rank with confidence.", "The gap depends on the order: in r²SCAN+U and on the same k-points, another state, with a net moment of 3.0 μB per formula unit, has a gap that is 0.13 eV narrower."]}, "run_times": {"this_property": ["Our DFT code, r²SCAN+U single point with Bader charges (40 atoms, 108 k-points, spin-polarised): 56 s on 16 vCPUs (AMD EPYC)."]}}